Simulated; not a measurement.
{"material": "HfO2 with Ce on 6.25% of the cation sites, with the dopants filling adjacent cation planes in turn, normal to the polar phase's c axis, stress-free", "series": ["HfO2 with 2 Ce on cation sites, in a cell of 32 formula units, stress-free: the dopants' arrangement changes", "HfO2 with 2 X on cation sites, in a cell of 32 formula units, with the dopants filling adjacent cation planes in turn, normal to the polar phase's c axis, stress-free: the element X changes", "HfO2 with n Ce on cation sites, in a cell of 32 formula units, with the dopants filling adjacent cation planes in turn, normal to the polar phase's c axis, stress-free: the number n changes"], "method": "Plane-wave PAW DFT in our DFT code, with static nuclei, in a neutral periodic cell of 32 formula units, Hf30Ce2O64. Structures were searched with the learned potential PET-MAD, which also proposed the steps, and relaxed on r²SCAN+rVV10's forces at the k-point (¼, ¼, ¼). Values in r²SCAN, PBEsol and LDA are each relaxed again in that functional, on its own lattice, and HSE06's are single points on the r²SCAN+rVV10 structures. Energies, gaps and charges are taken on four k-points that include Γ, after a search for lower electronic states, which also tries spin in the main method, and in the others if the gap is narrow. A gap is between the last filled and the first empty level there, a defect's included. The smooth cutoff is centred at 570 eV, or 510 eV in HSE06. The cell's edges are free and its angles held. The polar phase's long axis is a, its polar and spacer layers alternate along b, and its polar axis is c. Space groups are those of the pure oxides. The starting state was tested for a plateau by relaxing its atoms further, towards 0.001 eV/Å, and then its cell if they moved, and any fall of over 0.5 meV per formula unit was kept. The reversed states and any minimum on a route weren't tested so. Coordinations are Hoppe's effective ones, with their weighted bond lengths. The dopants' and vacancies' sites aren't searched again in the reversed state, so it can differ in energy. Uniform reversal is a climbing elastic band on which the rows of anions along c are held in step, as is the ions' net shift along a and b. The atoms are otherwise free. A barrier is its top over the starting state. That top wasn't tested for a second unstable direction, so a lower way may lie beside it. The polarisation is half the charge that a reversal moves along c, by Berry phases. Those phases, and the images' and the reversed state's energies, are at (¼, ¼, ¼). The steepest slope is the field along c at which the band's own path would run downhill throughout. Nothing is relaxed in a field, so it only estimates the intrinsic coercive field. Real films switch by nuclei and moving walls, at lower fields. The free path holds no atoms, and its barrier depends on the cell's size. It was searched with PET-MAD, on which its way between the saddles rests. The other methods have only the saddle that is highest in the main one.", "known_errors": ["The checks against measurements give mean differences, for r²SCAN+rVV10 unless another method is named. Our marks were set beforehand. A value's is in brackets, and changes between compositions or stresses have to be within 50% of their size, with 80% going the right way.", "The polarisation by the tetragonal route, against spontaneous ones inferred from Y-doped HfO2 films: 12% off on 3 values (mark 20%). This met our marks.", "That polarisation, against √3 times the remanent one of (111) HfO2 films with Ce, Y or Zr: 2.1 times as large on 5 values (mark 20%); the changes are 46% off; 2 of 2 go the right way. This missed our marks. A remanent value counts only the part of a film that is polar and switches.", "The steepest slope of a uniform reversal's energy against its polarisation, on the route where it's least, against the coercive fields along c of (111) HfO2 films with Ce, Y or Zr: 7.7 times as large on 5 values (mark 50%). This missed our marks. Films switch by nuclei and moving walls.", "Barriers have no measured values. Other dopants weren't checked, nor the effects of vacancies or strain.", "VASP's r²SCAN+rVV10 differs by 4% on 22 barriers (of 74 meV per formula unit on average).", "In undoped crystals, on 24 barriers (of 106 meV per formula unit on average), the differences from the RPA are 5% for r²SCAN+rVV10, 7% for r²SCAN, 5% for PBEsol, 9% for LDA and 12% for HSE06.", "The free path is searched twice, the second time harder, and the lower sound one is kept. ", "Our DFT code warns that the Berry phases' mesh is coarse, but 2×2×4 k-points changed 15 polarisations by 0.3% at most.", "Another quasi-random arrangement of the dopants changed 48 uniform barriers by 11% on average, and 37 meV per formula unit at most."], "starting_state": {"r²SCAN+rVV10": {"a_b_c_A": [5.252, 5.048, 5.071], "volume_per_cation_site_A3": 33.61, "by_element": {"Ce": {"bond_A": 2.256, "bader_charge_e": 2.41}, "Hf": {"coordination": 6.8, "bond_A": 2.134, "bader_charge_e": 2.73}, "O": {"coordination": 3.4, "bond_A": 2.138, "bader_charge_e": -1.36}}, "mean_anion_shifts_from_fluorite_A": {"tetragonal_along_a": 0.348, "polar_along_c": 0.28, "antipolar_along_c": 0.282}}, "gap_eV": {"r²SCAN+rVV10": 2.4, "HSE06": 4.02}}, "uniform_reversal": {"by the tetragonal structure": {"motion": "The threefold oxygens go back through their fluorite sites, and the same layers end polar.", "barrier_meV_per_formula_unit": {"r²SCAN+rVV10": 68.4, "r²SCAN": 68.3, "PBEsol": 62.3, "LDA": 59.2, "HSE06": 64.4}, "polarisation_uC_per_cm2": {"r²SCAN+rVV10": 51.7, "r²SCAN": 49.6, "PBEsol": 51.7, "LDA": 54.1}, "steepest_slope_as_a_field_there_and_back_MV_per_cm": {"r²SCAN+rVV10": [16.2, 16.5], "r²SCAN": [16.1, 16.4], "PBEsol": [15.0, 15.3], "LDA": [15.3, 15.4]}, "reversed_state's_energy_meV_per_formula_unit": {"r²SCAN+rVV10": 0.0, "r²SCAN": 0.0, "PBEsol": 0.0, "LDA": 0.0}, "r²SCAN+rVV10": {"tetragonal_minimum": "yes", "anions'_mean_travel_against_the_cations_A": 0.559, "effective_charge_of_an_anion_over_that_travel_e": -1.94, "images": {"charge_switched_uC_per_cm2": [0.0, 6.9, 13.5, 20.4, 27.5, 33.9, 51.6, 69.5, 75.8, 83.2, 89.9, 96.5, 103.4], "energy_meV_per_formula_unit": [0.0, 8.0, 27.7, 50.2, 65.0, 68.4, 64.1, 68.4, 65.2, 50.3, 27.8, 8.1, 0.0], "largest_force_left_eV_per_A": 0.03}}, "top": {"r²SCAN+rVV10": {"a_b_c_A": [5.213, 5.075, 5.078], "volume_per_cation_site_A3": 33.59, "by_element": {"Ce": {"coordination": 7.5, "bond_A": 2.291, "bader_charge_e": 2.42}, "Hf": {"coordination": 6.4, "bond_A": 2.13, "bader_charge_e": 2.74}, "O": {"coordination": 3.2, "bond_A": 2.138, "bader_charge_e": -1.36}}, "mean_anion_shifts_from_fluorite_A": {"tetragonal_along_a": 0.279, "polar_along_c": -0.087, "antipolar_along_c": -0.055}}, "gap_eV": {"r²SCAN+rVV10": 2.57, "HSE06": 4.09}}}, "with the layers changing roles": {"motion": "The spacer layers turn polar as the polar ones turn into spacers. Halfway is the Pbcn structure, or the tetragonal one where the antipolar shift vanishes.", "barrier_meV_per_formula_unit": {"r²SCAN+rVV10": 82.7, "r²SCAN": 55.8, "PBEsol": 80.9, "LDA": 124.4, "HSE06": 43.3}, "HSE06_along_the_band": {"about": "The r²SCAN+rVV10 top is image 4, where the start is 0. HSE06 was run on each inner image whose r²SCAN+rVV10 energy over the start is positive and exceeds 80% of HSE06's at that top, and its highest counts as its top. Its own path wasn't relaxed.", "energy_by_image_meV_per_formula_unit": {"2": 30.3, "3": 43.3, "4": 39.3, "5": 15.3, "6": -2.1, "7": 14.5, "8": 37.0, "9": 41.3, "10": 28.8}}, "another_way": "In r²SCAN+rVV10 this band keeps an antipolar shift halfway, as the Pbcn structure does. A second band to the same state, begun by the tetragonal structure, has a barrier of 69.1 meV per formula unit. So this route's other values aren't for the lowest way to that state.", "polarisation_uC_per_cm2": {"r²SCAN+rVV10": 51.6, "r²SCAN": 49.5, "PBEsol": 51.7, "LDA": 54.0}, "steepest_slope_as_a_field_there_and_back_MV_per_cm": {"r²SCAN+rVV10": [15.8, 15.9], "r²SCAN": [13.4, 14.7], "PBEsol": [15.5, 15.5], "LDA": [20.1, 20.4]}, "reversed_state's_energy_meV_per_formula_unit": {"r²SCAN+rVV10": -1.0, "r²SCAN": -0.9, "PBEsol": -0.8, "LDA": -1.0}, "antipolar_shift_near_halfway_A": {"r²SCAN+rVV10": 0.39, "r²SCAN": 0.4, "PBEsol": 0.39, "LDA": 0.37}, "r²SCAN+rVV10": {"anions'_mean_travel_against_the_cations_A": 0.558, "effective_charge_of_an_anion_over_that_travel_e": -1.94, "images": {"charge_switched_uC_per_cm2": [0.0, 10.3, 21.3, 30.9, 38.3, 46.9, 51.8, 57.0, 65.5, 73.3, 82.7, 93.4, 103.2], "energy_meV_per_formula_unit": [0.0, 15.3, 50.6, 75.7, 82.7, 73.6, 66.2, 72.7, 80.8, 73.3, 48.8, 14.1, -1.0], "largest_force_left_eV_per_A": 0.05}}, "top": {"r²SCAN+rVV10": {"a_b_c_A": [5.523, 5.022, 5.144], "volume_per_cation_site_A3": 35.67, "by_element": {"Ce": {"coordination": 6.2, "bond_A": 2.245, "bader_charge_e": 2.43}, "Hf": {"coordination": 5.8, "bond_A": 2.087, "bader_charge_e": 2.74}, "O": {"coordination": 2.9, "bond_A": 2.094, "bader_charge_e": -1.36}}, "mean_anion_shifts_from_fluorite_A": {"tetragonal_along_a": 0.475, "polar_along_c": 0.083, "antipolar_along_c": 0.311}}, "gap_eV": {"r²SCAN+rVV10": 2.51, "HSE06": 4.17}}}, "across the cation planes": {"motion": "The threefold oxygens go on through a plane of cations, by the Pbcm structure. That moves charge the opposite way to the other two routes.", "barrier_meV_per_formula_unit": {"r²SCAN+rVV10": 161.7, "r²SCAN": 175.4, "PBEsol": 164.8, "LDA": 161.2, "HSE06": 193.5}, "polarisation_uC_per_cm2": {"r²SCAN+rVV10": 69.2, "r²SCAN": 70.6, "PBEsol": 69.2, "LDA": 68.9}, "steepest_slope_as_a_field_there_and_back_MV_per_cm": {"r²SCAN+rVV10": [16.5, 16.5], "r²SCAN": [17.4, 17.4], "PBEsol": [17.0, 17.0], "LDA": [17.3, 17.3]}, "reversed_state's_energy_meV_per_formula_unit": {"r²SCAN+rVV10": 0.0, "r²SCAN": 0.0, "PBEsol": -0.1, "LDA": -0.1}, "r²SCAN+rVV10": {"anions'_mean_travel_against_the_cations_A": 0.708, "effective_charge_of_an_anion_over_that_travel_e": -2.05, "images": {"charge_switched_uC_per_cm2": [0.0, 8.0, 18.9, 33.4, 50.5, 69.2, 87.8, 104.9, 119.4, 130.3, 138.3], "energy_meV_per_formula_unit": [0.0, 10.0, 42.0, 92.1, 140.9, 161.6, 140.9, 92.1, 42.0, 10.0, 0.0], "largest_force_left_eV_per_A": 0.03}}, "top": {"r²SCAN+rVV10": {"a_b_c_A": [5.279, 5.006, 4.963], "volume_per_cation_site_A3": 32.79, "by_element": {"Ce": {"coordination": 6.6, "bond_A": 2.266, "bader_charge_e": 2.4}, "Hf": {"coordination": 6.1, "bond_A": 2.115, "bader_charge_e": 2.72}, "O": {"coordination": 3.1, "bond_A": 2.109, "bader_charge_e": -1.35}}, "mean_anion_shifts_from_fluorite_A": {"tetragonal_along_a": 0.37, "polar_along_c": 0.62, "antipolar_along_c": 0.62}}, "gap_eV": {"r²SCAN+rVV10": 2.34, "HSE06": 3.83}}}}, "easiest_uniform_route": {"r²SCAN+rVV10": "by the tetragonal structure or with the layers changing roles (within 2 meV)", "r²SCAN": "with the layers changing roles", "note": "r²SCAN+rVV10 counts the second band with the layers changing roles. The other methods have only the first bands."}, "lowest_free_path_found": {"search": "PET-MAD relaxed 14 paths, towards 3 reversed states. The one that was kept, by its r²SCAN+rVV10 top, began as the route across the cation planes, taken by single rows of oxygen. It has 3 high summits in PET-MAD, of which r²SCAN+rVV10 refined 1. No path began from the second, lower band with the layers changing roles, which might have led to a lower one.", "barrier_meV_per_formula_unit": {"r²SCAN+rVV10": 63.3, "PBEsol": 61.9, "LDA": 62.4}, "PET-MAD": {"deepest_well_on_the_way_under_both_polar_states_meV_per_formula_unit": 10}, "r²SCAN+rVV10": {"barrier_eV_per_cell": 2.03, "barrier_over_the_lowest_uniform_one": 0.93, "rows_of_oxygen_at_the_top": {"under a fifth of the way": 5, "on their way": 3, "over four fifths of the way": 0}}, "top": {"r²SCAN+rVV10": {"a_b_c_A": [5.248, 5.02, 5.071], "volume_per_cation_site_A3": 33.4, "by_element": {"Ce": {"coordination": 6.8, "bond_A": 2.257, "bader_charge_e": 2.41}, "Hf": {"bond_A": 2.131, "bader_charge_e": 2.73}, "O": {"coordination": 3.3, "bond_A": 2.134, "bader_charge_e": -1.35}}, "mean_anion_shifts_from_fluorite_A": {"tetragonal_along_a": 0.348, "polar_along_c": 0.443, "antipolar_along_c": 0.449}}, "gap_eV": {"r²SCAN+rVV10": 2.39, "HSE06": 3.98}}}, "changes": {"from": "HfO2 with Ce on 6.25% of the cation sites, stress-free", "the barrier to uniform reversal by the tetragonal structure, in meV per formula unit": {"r²SCAN+rVV10": -3.9, "r²SCAN": -3.8, "PBEsol": -3.4, "LDA": -4.1, "HSE06": -3.0, "methods_agree_on_the_sign": "yes"}, "the barrier to uniform reversal with the layers changing roles, in meV per formula unit": {"r²SCAN+rVV10": -1.5, "r²SCAN": -1.4, "PBEsol": -1.3, "LDA": -1.6, "HSE06": -0.9, "methods_agree_on_the_sign": "too close to tell"}, "the barrier to uniform reversal across the cation planes, in meV per formula unit": {"r²SCAN+rVV10": -2.2, "r²SCAN": -1.9, "PBEsol": 0.6, "LDA": 2.2, "HSE06": -0.7, "methods_agree_on_the_sign": "no"}, "the barrier on the lowest free path found, in meV per formula unit": {"r²SCAN+rVV10": 6.4, "PBEsol": 5.3, "methods_agree_on_the_sign": "yes"}, "the polarisation that reverses by the tetragonal structure, in μC/cm²": {"r²SCAN+rVV10": 0.0, "r²SCAN": -0.1, "PBEsol": -0.1, "LDA": 0.0, "methods_agree_on_the_sign": "too close to tell"}, "the polarisation that reverses across the cation planes, in μC/cm²": {"r²SCAN+rVV10": 0.0, "r²SCAN": 0.0, "PBEsol": -0.1, "LDA": -0.1, "methods_agree_on_the_sign": "too close to tell"}}, "r²SCAN+rVV10_structure_at_the_top_by_the_tetragonal_structure": {"cell_A": [[10.426, 0.0, 0.0], [0.0, 10.151, 0.0], [0.0, 0.0, 10.156]], "fractional_positions": {"Ce": "0.0007 0.0014 0.0211; 0.7466 0.7469 0.0194", "Hf": "0.9966 0.0006 0.5251; 0.0079 0.2481 0.2763; 0.0038 0.2515 0.7705; 0.9993 0.4974 0.0217; 0.9971 0.5024 0.5230; 0.0048 0.7483 0.2759; 0.0063 0.7425 0.7727; 0.2564 0.0001 0.2753; 0.2561 0.0040 0.7754; 0.2491 0.2529 0.0237; 0.2467 0.2472 0.5245; 0.2553 0.5038 0.2759; 0.2567 0.5018 0.7748; 0.2486 0.7484 0.0255; 0.2452 0.7483 0.5259; 0.4951 0.0031 0.0237; 0.4952 0.0027 0.5242; 0.5061 0.2474 0.2750; 0.5046 0.2498 0.7754; 0.4948 0.5017 0.0270; 0.4969 0.5023 0.5251; 0.5060 0.7478 0.2769; 0.5004 0.7510 0.7726; 0.7551 0.0039 0.2769; 0.7522 0.0029 0.7709; 0.7455 0.2490 0.0246; 0.7474 0.2474 0.5241; 0.7576 0.5005 0.2755; 0.7514 0.4969 0.7703; 0.7464 0.7485 0.5231", "O": "0.1542 0.1232 0.1487; 0.1024 0.1191 0.3957; 0.1506 0.1148 0.6413; 0.1119 0.1314 0.8884; 0.0929 0.3627 0.1358; 0.1600 0.3671 0.3865; 0.0953 0.3656 0.6348; 0.1553 0.3764 0.8907; 0.1522 0.6142 0.1439; 0.1032 0.6198 0.3969; 0.1491 0.6170 0.6470; 0.1048 0.6244 0.8985; 0.1063 0.8596 0.1441; 0.1592 0.8682 0.3899; 0.0910 0.8620 0.6351; 0.1527 0.8708 0.8866; 0.4008 0.1356 0.1452; 0.3532 0.1320 0.3967; 0.3993 0.1298 0.6479; 0.3543 0.1302 0.8976; 0.3430 0.3906 0.1342; 0.4109 0.3863 0.3838; 0.3451 0.3824 0.6362; 0.4053 0.3820 0.8871; 0.3985 0.6373 0.1438; 0.3525 0.6336 0.3955; 0.3985 0.6299 0.6450; 0.3526 0.6301 0.8950; 0.3456 0.8898 0.1331; 0.4086 0.8861 0.3844; 0.3428 0.8827 0.6372; 0.4004 0.8821 0.8870; 0.6499 0.1150 0.1452; 0.6031 0.1179 0.3963; 0.6479 0.1198 0.6446; 0.6014 0.1239 0.8969; 0.5903 0.3580 0.1299; 0.6604 0.3635 0.3834; 0.5959 0.3671 0.6356; 0.6560 0.3668 0.8839; 0.6407 0.6087 0.1523; 0.6024 0.6199 0.4000; 0.6504 0.6191 0.6464; 0.5989 0.6180 0.8926; 0.5920 0.8675 0.1374; 0.6597 0.8636 0.3814; 0.5900 0.8625 0.6287; 0.6423 0.8755 0.8778; 0.8931 0.1414 0.1516; 0.8529 0.1280 0.4007; 0.9000 0.1331 0.6465; 0.8501 0.1273 0.8942; 0.8400 0.3903 0.1310; 0.9094 0.3829 0.3854; 0.8463 0.3842 0.6346; 0.9059 0.3740 0.8885; 0.9045 0.6270 0.1489; 0.8526 0.6290 0.3961; 0.9000 0.6347 0.6405; 0.8601 0.6154 0.8892; 0.8533 0.8840 0.1474; 0.9098 0.8813 0.3883; 0.8382 0.8917 0.6279; 0.8943 0.8723 0.8765"}}, "run_times": ["tighter r²SCAN+rVV10 relaxations of the phases in our DFT code, 5 runs (96 atoms): 74 to 233 s each on 8 vCPUs (AMD EPYC, Intel Xeon).", "one route's r²SCAN+rVV10 relaxations and elastic bands in our DFT code, with starts and steps from PET-MAD, 4 runs (96 atoms): 732 to 2,500 s each on 8 vCPUs (AMD EPYC, Intel Xeon).", "a search for paths with PET-MAD, and its r²SCAN+rVV10 saddles in our DFT code, 2 runs (96 atoms): 1,060 to 1,282 s each on 16 vCPUs (AMD EPYC).", "r²SCAN+rVV10 single points in our DFT code, with a search for lower electronic states and Bader charges (96 atoms): 1,982 s on 8 vCPUs (AMD EPYC).", "the phases, bands and saddle relaxed again in r²SCAN, in our DFT code, with steps from PET-MAD (96 atoms): 4,251 s on 8 vCPUs (Intel Xeon).", "tighter r²SCAN relaxations of the phases in our DFT code (96 atoms): 365 s on 8 vCPUs (Intel Xeon).", "r²SCAN single points in our DFT code, with a search for lower electronic states (96 atoms): 1,784 s on 8 vCPUs (Intel Xeon).", "the phases, bands and saddle relaxed again in PBEsol, in our DFT code, with steps from PET-MAD (96 atoms): 2,046 s on 8 vCPUs (Intel Xeon).", "tighter PBEsol relaxations of the phases in our DFT code (96 atoms): 221 s on 8 vCPUs (AMD EPYC).", "PBEsol single points in our DFT code, with a search for lower electronic states (96 atoms): 791 s on 8 vCPUs (Intel Xeon).", "the phases, bands and saddle relaxed again in LDA, in our DFT code, with steps from PET-MAD (96 atoms): 3,395 s on 8 vCPUs (Intel Xeon).", "tighter LDA relaxations of the phases in our DFT code (96 atoms): 329 s on 8 vCPUs (Intel Xeon).", "LDA single points in our DFT code, with a search for lower electronic states (96 atoms): 472 s on 8 vCPUs (AMD EPYC).", "HSE06 single points in our DFT code, with a search for lower electronic states (96 atoms): 8,117 s on 16 vCPUs (Intel Xeon).", "r²SCAN+rVV10 single points in our DFT code, with a search for lower electronic states and Berry phases (96 atoms): 3,031 s on 16 vCPUs (AMD EPYC 9755).", "r²SCAN single points in our DFT code, with a search for lower electronic states and Berry phases (96 atoms): 9,634 s on 8 vCPUs (Intel Xeon).", "PBEsol single points in our DFT code, with a search for lower electronic states and Berry phases (96 atoms): 2,493 s on 8 vCPUs (Intel Xeon).", "LDA single points in our DFT code, with a search for lower electronic states and Berry phases (96 atoms): 2,336 s on 8 vCPUs (Intel Xeon).", "r²SCAN+rVV10 single points in our DFT code, with a search for lower electronic states (96 atoms): 160 s on 16 vCPUs (AMD EPYC).", "HSE06 single points in our DFT code, with a search for lower electronic states (96 atoms): 121 s on one H100."]}